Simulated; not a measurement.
{"series": "H replaced by Cl (1/9 for each (1×1) cell), on H-ended (111) faces of the class: group IV", "what_changes": "the material, and with it the slab's cell and thickness", "about": "These values are gathered from the members' own records, and the series may have further members that aren't given here. A pair of members is compared in the methods that have both. The methods disagree on it if two put it in opposite orders, each by more than any stated margin, and it's otherwise too close to tell if one is within that margin. Signs are counted likewise. A percentage is null where the mean size is within the margin. Agreement between methods doesn't show that they're right.", "quantities": [{"quantity": "the mean energy of H(surface) + HCl(g) → Cl(surface) + H₂(g), in eV", "methods_and_checks": ["r²SCAN+rVV10, on the lowest structures that a search on learned potentials and DFT's relaxations found. A mean or a change counts from the starting surface. RPBE, rev-vdW-DF2 and HSE06 are single points on the r²SCAN+rVV10 structures and lattice, and of those only rev-vdW-DF2 has dispersion. The cell keeps the untreated lattice, so a modified layer can be strained. Energies have no zero-point, thermal or spin–orbit terms, and none is a barrier. Against measurements, r²SCAN+rVV10 overbound atoms on metals by a mean 12% of their bonds (28% for halogens), where RPBE erred by 5%, and its shifts of levels were off by 38%. Both missed our marks. No binding energy was checked on a semiconductor."], "members": [{"member": "Ge(111), with one H on each top Ge atom, at 0.8 per nm²", "note": "The added atoms lie on the surface, and break none of its back bonds.", "r²SCAN+rVV10": -0.75, "RPBE": -0.58, "rev-vdW-DF2": -0.78, "HSE06": -0.55}, {"member": "Si(111), with one H on each top Si atom, at 0.9 per nm²", "note": "The added atoms lie on the surface, and break none of its back bonds.", "r²SCAN+rVV10": -0.88, "RPBE": -0.65, "rev-vdW-DF2": -0.89, "HSE06": -0.67}], "agreement": {"margin": 0.03, "all methods": {"on_each_member's_sign": {"agree": 2, "disagree": 0}, "on_each_pair's_order": {"agree": 1, "disagree": 0}}, "RPBE against r²SCAN+rVV10": {"on_each_member's_sign": {"agree": 2, "disagree": 0}, "on_each_pair's_order": {"agree": 1, "disagree": 0}, "mean_difference": 0.2, "mean_absolute_difference_as_percent_of_the_mean_size": 24.5, "mean_absolute_difference_in_changes_between_members_as_percent_of_their_mean_size": 46.2}, "rev-vdW-DF2 against r²SCAN+rVV10": {"on_each_member's_sign": {"agree": 2, "disagree": 0}, "on_each_pair's_order": {"agree": 1, "disagree": 0}, "mean_difference": -0.02, "mean_absolute_difference_as_percent_of_the_mean_size": 2.5, "mean_absolute_difference_in_changes_between_members_as_percent_of_their_mean_size": 15.4}, "HSE06 against r²SCAN+rVV10": {"on_each_member's_sign": {"agree": 2, "disagree": 0}, "on_each_pair's_order": {"agree": 1, "disagree": 0}, "mean_difference": 0.205, "mean_absolute_difference_as_percent_of_the_mean_size": 25.2, "mean_absolute_difference_in_changes_between_members_as_percent_of_their_mean_size": 7.7}}}, {"quantity": "the rise of the vacuum level over the slab's inside, in eV", "methods_and_checks": ["r²SCAN+rVV10, on the lowest structures that a search on learned potentials and DFT's relaxations found. A mean or a change counts from the starting surface. RPBE, rev-vdW-DF2 and HSE06 are single points on the r²SCAN+rVV10 structures and lattice, and of those only rev-vdW-DF2 has dispersion. The cell keeps the untreated lattice, so a modified layer can be strained. Energies have no zero-point, thermal or spin–orbit terms, and none is a barrier. Against measurements, r²SCAN+rVV10 overbound atoms on metals by a mean 12% of their bonds (28% for halogens), where RPBE erred by 5%, and its shifts of levels were off by 38%. Both missed our marks. No binding energy was checked on a semiconductor."], "members": [{"member": "Ge(111), with one H on each top Ge atom, at 0.8 per nm²", "r²SCAN+rVV10": 0.31, "RPBE": 0.3, "rev-vdW-DF2": 0.3, "HSE06": 0.32}, {"member": "Si(111), with one H on each top Si atom, at 0.9 per nm²", "r²SCAN+rVV10": 0.21, "RPBE": 0.2, "rev-vdW-DF2": 0.2, "HSE06": 0.22}], "agreement": {"margin": 0.03, "all methods": {"on_each_member's_sign": {"agree": 2, "disagree": 0}, "on_each_pair's_order": {"agree": 1, "disagree": 0}}, "RPBE against r²SCAN+rVV10": {"on_each_member's_sign": {"agree": 2, "disagree": 0}, "on_each_pair's_order": {"agree": 1, "disagree": 0}, "mean_difference": -0.01, "mean_absolute_difference_as_percent_of_the_mean_size": 3.8, "mean_absolute_difference_in_changes_between_members_as_percent_of_their_mean_size": 0.0}, "rev-vdW-DF2 against r²SCAN+rVV10": {"on_each_member's_sign": {"agree": 2, "disagree": 0}, "on_each_pair's_order": {"agree": 1, "disagree": 0}, "mean_difference": -0.01, "mean_absolute_difference_as_percent_of_the_mean_size": 3.8, "mean_absolute_difference_in_changes_between_members_as_percent_of_their_mean_size": 0.0}, "HSE06 against r²SCAN+rVV10": {"on_each_member's_sign": {"agree": 2, "disagree": 0}, "on_each_pair's_order": {"agree": 1, "disagree": 0}, "mean_difference": 0.01, "mean_absolute_difference_as_percent_of_the_mean_size": 3.8, "mean_absolute_difference_in_changes_between_members_as_percent_of_their_mean_size": 0.0}}}]}